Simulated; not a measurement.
{"formula": "ScNiRh4Ga2", "space_group": "P4/mmm", "property": "Bader charges", "method": {"name": "r²SCAN, with Bader's analysis of the density", "program": "our DFT code", "known_error": "In our tests on over 100 crystals, our DFT code's and VASP's mean charges of an element differed by 0.01 e in the median, and by about 0.3 e at most, in perchlorates, where our DFT code's match a calculation with all the electrons."}, "notes": ["Sites are numbered by element in the order of the structure's list, and are given only where an element's atoms differ by 0.05 e or more.", "A Bader charge is not an oxidation state: in a salt it's usually smaller, and in an alloy it also counts how the atoms share the space.", "Our own script averages the atoms' charges, and gives any maximum of the density on a bond between two like atoms of a non-metal or metalloid to those atoms.", "Electrons between the atoms, as in an electride, count as an atom's unless the density has a maximum there.", "The remaining notes are on the crystal's structure and ground state.", "r²SCAN can give a metal moments that are too large, or that the real one lacks, and can choose the wrong order."], "values": {"mean_charges_e": {"Sc": 1.57, "Ni": 0.27, "Rh": -0.69, "Ga": 0.46}, "charges_of_unlike_sites_e": {"Ga1": 0.56, "Ga2": 0.36}, "mean_basin_volumes_Å3": {"Sc": 9.1, "Ni": 10.6, "Rh": 16.9, "Ga": 11.8}}, "structure": {"cell": {"a": 4.268, "c": 6.082}, "sites": [["Sc", "1a", 0, 0, 0], ["Ni", "1d", 0.5, 0.5, 0.5], ["Rh", "4i", 0, 0.5, 0.2639], ["Ga", "1b", 0, 0, 0.5], ["Ga", "1c", 0.5, 0.5, 0]], "relaxed_in": "r²SCAN", "starting_structure": "a calculated one from the Open Quantum Materials Database"}, "ground_state": {"method": "r²SCAN", "program": "our DFT code", "energy_above_hull_meV_per_atom": 0, "magnetic_order": "antiferromagnetic"}, "run_times": {"this_property": ["Our DFT code, r²SCAN single point with Bader charges (16 atoms, 384 k-points, spin-polarised): 30 s on 16 vCPUs (AMD EPYC)."]}}